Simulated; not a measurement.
{"formula": "ScCrRu4Ga2", "space_group": "P4/mmm", "property": "Mössbauer parameters", "of": {"nucleus": "99Ru"}, "method": {"name": "r²SCAN", "program": "dft", "known_error": "In our tests its isomer shifts missed 11 measured ones by 0.06 mm/s on average, of a range of 1.9."}, "notes": ["The parameters are for atoms at rest. Velocities are for the γ ray of 89.4 keV. The coupling is eQVzz, for the excited level's tabulated quadrupole moment Q of +231 mb (Stone, IAEA, INDC(NDS)-0833, 2021).", "The isomer shift is against Ru metal, from the density at the nucleus by a straight line that is fitted to the measured shifts of 11 sites. Four of those are complex ions, which we calculated in salts of our own choice. We haven't compared this nucleus's calculated couplings with measured ones.", "Where the asymmetry is near 1, the signs and Vzz's axis say little.", "The remaining notes are on the crystal's structure and ground state.", "r²SCAN puts the magnetic metals Cr, Fe and Co too low in energy beside many of their compounds, so one that has been made can seem unstable, most of all where that element is among its competing phases."], "structure": {"cell": {"a": 4.259, "c": 6.141}, "sites": [["Sc", "1a", 0, 0, 0], ["Cr", "1d", 0.5, 0.5, 0.5], ["Ru", "4i", 0, 0.5, 0.2669], ["Ga", "1b", 0, 0, 0.5], ["Ga", "1c", 0.5, 0.5, 0]], "relaxed_in": "r²SCAN", "starting_structure": "a calculated one from the Open Quantum Materials Database"}, "values": {"sites": {"Ru": {"isomer_shift_mm_per_s": -0.37, "quadrupole_coupling_mm_per_s": -0.16, "Vzz_1e21_V_per_m2": -2.12, "asymmetry": 0.88, "Vzz_axis": "at right angles to c"}}}, "ground_state": {"method": "r²SCAN", "program": "dft", "energy_above_hull_meV_per_atom": 23, "magnetic_order": "none"}, "notes_on_the_results": {"notes": ["By Löwdin's projections, Ru's d orbitals hold 7.43 electrons, and dxy + dx²−y² − (dxz + dyz)/2 − dz² is −0.13, with z along the axis of Vzz. These counts move charge from anions to cations, so they compare only between sites with like neighbours, and to about 0.03 electron. A positive imbalance makes Vzz more positive, but uneven p orbitals, which aren't counted, often outweigh it."]}, "run_times": {"this_property": ["r²SCAN single point with electric field gradients (8 atoms, 3,528 k-points): 17 s on 16 vCPUs (AMD EPYC).", "r²SCAN single point with electric field gradients (8 atoms, 1,694 k-points): 34 s on 4 vCPUs (AMD EPYC).", "r²SCAN single point (8 atoms, 768 k-points): 19 s on 4 vCPUs (AMD EPYC).", "Together these used 8.1 vCPU-minutes."]}}